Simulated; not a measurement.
{"formula": "Ti6PtZn5", "space_group": "Cmmm", "property": "plasma frequency and Fermi velocity", "method": {"name": "r²SCAN", "program": "The DFT code and BoltzTraP2 26.3.1", "known_error": "In our tests on 28 metals, its plasma frequencies missed the measured ones by 13% in the median and were mostly too high, most of all in the magnets Fe and FeSn, at 1.7 and 2.6 times the measured."}, "notes": ["BoltzTraP2 interpolated the bands from 1326 irreducible k-points. The sums over the Fermi surface are at 300 K, without spin–orbit coupling. The plasma frequency is Drude's, unscreened. All electrons are taken to have one mean free path λ, which isn't calculated. Correlations that make electrons heavier are left out.", "These are the figures of the magnetic order that is given, and can change much with that order.", "The remaining notes are on the crystal's structure and ground state.", "r²SCAN can give a metal moments that are too large, or that the real one lacks, and can choose the wrong order."], "structure": {"cell": {"a": 3.963, "b": 12.016, "c": 7.753}, "sites": [["Ti", "4k", 0, 0, 0.2462], ["Ti", "8n", 0, 0.3331, 0.2498], ["Pt", "2b", 0.5, 0, 0], ["Zn", "2c", 0.5, 0, 0.5], ["Zn", "4i", 0, 0.1639, 0], ["Zn", "4j", 0, 0.1656, 0.5]], "relaxed_in": "r²SCAN", "starting_structure": "a calculated one from the Alexandria database"}, "values": {"plasma_frequency_eV": 3.72, "rms_fermi_velocity_1e5_m_per_s": 3.84, "resistivity_times_mean_free_path_1e-16_ohm_m2": 14.6, "lowest_plasma_frequency_eV": 3.18, "highest_plasma_frequency_eV": 4.47, "resistivity_times_mean_free_path_along_best_axis_1e-16_ohm_m2": 9.4, "resistivity_times_mean_free_path_along_worst_axis_1e-16_ohm_m2": 20.4}, "ground_state": {"method": "r²SCAN", "program": "dft", "energy_above_hull_meV_per_atom": 35, "magnetic_order": "antiferromagnetic"}, "notes_on_the_results": {"notes": ["The plasma frequency is 4.47 eV along a, 3.37 along c and 3.18 along b, with a root mean square of 3.72. On their own k-mesh, these sums have 0.55 states per eV and atom at the Fermi level.", "The resistivity times λ is 9.40 × 10⁻¹⁶ Ω m² along a, 19.7 along c and 20.4 along b, with a harmonic mean of 14.6."]}, "run_times": {"this_property": ["r²SCAN single point with band energies, 8 runs (12 atoms, 540 k-points, spin-polarised): from 33 s (bands at 81 k-points) to 95 s (bands at 663 k-points) on 16 vCPUs, summing to 9.7 min.", "BoltzTraP2, band interpolation and Boltzmann transport, 4 runs (12 atoms, 20 bands): from 6 s (81 irreducible k-points) to 17 s (1,326 irreducible k-points) on 4 vCPUs (AMD EPYC), summing to 39 s.", "Together these used 2.6 vCPU-hours."]}}